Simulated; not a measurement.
{"formula": "Ca2Mg17", "space_group": "R-3m", "property": "optical response and colour of a metal", "method": {"name": "r²SCAN", "program": "dft", "known_error": "In our tests on 21 metals, its reflectance near 633 nm missed the measured one by 4 percentage points in the median, but by 19 to 28 in copper, TiN and AuAl₂, and in an earlier test by 38 in VN."}, "notes": ["The spectrum is that of independent particles, without local fields or spin–orbit coupling. The free electrons' damping isn't calculated, but taken as 0.1 eV. The transitions between bands are smeared by 0.1 eV, and their lifetimes, which would smooth peaks and dips, are left out.", "A reflectance is a flat surface's at normal incidence, and the colour is that of its mirror reflection in daylight. They and ε are means over polarisations. The film is free-standing and has that mean ε, and the sunlight is AM1.5G. The sphere is far smaller than the wavelength, and a value for a range is a mean over photon energy.", "The lowest plasmon is taken as the first energy at which ε₁ rises through zero with an ε₂ under 2, or under 5 if that zero is sharp. The strongest peak of energy loss can lie far higher. Over 8 eV ε₁ often grazes zero, so the plasmon can be many eV wide, and another zero could have counted. Its energy hasn't been tested against measurement."], "values": {"unscreened_plasma_energy_of_free_electrons_eV": 4.34, "least_unscreened_plasma_energy_over_polarisations_eV": 4.23, "polarisation_of_plasmon_and_onset": "none, as they are those of the mean ε", "lowest_plasmon_eV": 10.4, "interband_onset_eV": null, "reflectance_percent": {"450 nm": 85, "550 nm": 84, "633 nm": 83, "650 nm": 83}, "permittivity_at_633_nm": {"ε1": -26, "ε2": 15}, "interband_ε2": {"0.5 eV": 118, "0.75 eV": 62, "1 eV": 56, "1.25 eV": 47, "1.5 eV": 31, "2 eV": 14, "3 eV": 3.5, "5 eV": 1.0}, "plasmonic_quality_−ε1/ε2_at_633_nm": 1.7, "colour_CIELAB": {"L*": 94, "a*": -1, "b*": 0, "C*": 1}, "sunlight_absorbed_by_an_opaque_piece_percent": 18, "daylight_through_a_10_nm_film_percent": 25, "width_of_hyperbolic_range_eV": 0.0, "absorption_of_a_small_sphere_in_water_um2_per_um3": {"400 to 700 nm": 8.9, "700 to 1350 nm": 2.3}, "mean_interband_ε2_from_800_to_2500_nm": 57}, "structure": {"cell": {"a": 10.372, "c": 15.271}, "sites": [["Ca", "6c", 0, 0, 0.3356], ["Mg", "6c", 0, 0, 0.0995], ["Mg", "9d", 0.5, 0, 0.5], ["Mg", "18f", 0.3007, 0, 0], ["Mg", "18h", 0.1644, 0.8356, 0.4861]], "relaxed_in": "r²SCAN", "starting_structure": "a calculated one from the Alexandria database"}, "ground_state": {"method": "r²SCAN", "program": "dft", "energy_above_hull_meV_per_atom": 14, "magnetic_order": "none"}, "notes_on_the_results": {"notes": ["The free electrons' plasma energy is 4.34 eV (4.2 across c and 4.5 along c). With the transitions between bands, the lowest plasmon lies at 10.40 eV, where the mean ε₁ rises through zero and ε₂, with the free electrons' part, is 0.06.", "The mean ε₂ of the transitions between bands is already over 1 at 0.3 eV, the lowest energy that is looked at, so no onset is given. A clear window, in which it stays under 1 just above the plasmon, is looked for only where the plasmon lies under 5 eV.", "At 633 nm, depending on the polarisation, it reflects 82% across c and 85% along c, a contrast of 3 points.", "The absorption of a small sphere of it in water has no strong, clear peak between 0.5 and 5 eV, but rises to 506 μm² per μm³ by 5 eV. The sphere's plasmon needs ε₁ near −3.5 and a small ε₂."]}, "run_times": {"this_property": ["r²SCAN single point with independent-particle optics (19 atoms, 175 k-points, 238 bands, k·p interpolation between the k-points): 62 s on 16 vCPUs (AMD EPYC)."]}}